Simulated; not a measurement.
{"formula": "BaGa2Ge2O8", "space_group": "P2_1/c", "property": "elastic stiffness", "method": {"name": "r²SCAN, from the stresses under strains of about 1% with the atoms relaxed, at 0 K", "program": "dft", "known_error": "In our tests of r²SCAN on semiconductors and insulators without moments, the bulk modulus was typically 6% from the measured one (167 crystals), and the shear modulus 4%, mostly too high (57)."}, "notes": ["The constants are the independent ones, in Voigt's notation, with x along a and y in the plane of a and b.", "The first three moduli are a polycrystal's, as Hill's means of Reuss's and Voigt's bounds, and they give the sound speeds and the Debye temperature. The hydrostatic bulk modulus is a single crystal's, in the limit of zero pressure. The minimum conductivity is Cahill's estimate of what vibrations alone would carry in the same solid fully disordered, at high temperature, and isn't the crystal's.", "An elastically stable crystal can still have unstable vibrations.", "The remaining notes are on the crystal's structure and ground state.", "The gap in r²SCAN is typically 20 to 30% too narrow, by our tests."], "structure": {"cell": {"a": 8.794, "b": 9.954, "c": 9.372, "beta": 90.32}, "sites": [["Ba", "4e", 0.2499, 0.0879, 0.1087], ["Ga", "4e", 0.0712, 0.6919, 0.0615], ["Ga", "4e", 0.4328, 0.0798, 0.7288], ["Ge", "4e", 0.0628, 0.0835, 0.7355], ["Ge", "4e", 0.4386, 0.6961, 0.065], ["O", "4e", 0.006, 0.0771, 0.3027], ["O", "4e", 0.0587, 0.6336, 0.6257], ["O", "4e", 0.0629, 0.1916, 0.5898], ["O", "4e", 0.2447, 0.0879, 0.8137], ["O", "4e", 0.2609, 0.6433, 0.0065], ["O", "4e", 0.4297, 0.1906, 0.5746], ["O", "4e", 0.4411, 0.6363, 0.624], ["O", "4e", 0.4928, 0.0896, 0.2992]], "relaxed_in": "r²SCAN", "starting_structure": "a measured one from the Crystallography Open Database"}, "values": {"bulk_modulus_GPa": 64.7, "shear_modulus_GPa": 26.7, "young_modulus_GPa": 70.4, "poisson_ratio": 0.32, "elastically_stable": true, "elastic_constants_GPa": {"C11": 114, "C12": 49.8, "C13": 60.6, "C22": 115, "C23": 40.7, "C33": 72.4, "C44": 34.7, "C55": 23.2, "C66": 34.0, "C15": -1.4, "C25": -0.8, "C35": 2.1, "C46": -2.3}, "density_g_per_cm3": 4.45, "hydrostatic_bulk_modulus_GPa": 62.4, "bulk_modulus_bounds_GPa": [62.4, 67.1], "shear_modulus_bounds_GPa": [25.0, 28.4], "universal_anisotropy_index": 0.77, "bulk_over_shear_modulus": 2.43, "young_moduli_along_x_y_z_GPa": [60.1, 88.4, 37.6], "linear_compressibilities_along_x_y_z_per_TPa": [1.43, 4.48, 10.1], "longitudinal_sound_speed_km_per_s": 4.75, "transverse_sound_speed_km_per_s": 2.45, "mean_sound_speed_km_per_s": 2.74, "debye_temperature_K": 325, "minimum_lattice_thermal_conductivity_W_per_m_K": 0.85}, "ground_state": {"method": "r²SCAN", "program": "dft", "energy_above_hull_meV_per_atom": 0, "magnetic_order": "none"}, "notes_on_the_results": {"notes": ["The remaining notes are on the crystal's structure and ground state.", "An estimate puts this formula's other structure higher. It rests on a stored DFT result in the DFT code's r²SCAN+rVV10, shifted by a fit to the scale of the DFT code's r²SCAN. Only the shift depends on a structure that a learned potential relaxed."]}, "run_times": {"this_property": ["r²SCAN relaxation in a fixed cell for the elastic constants, 9 runs (52 atoms, 24 k-points): from 19 s (3 steps) to 59 s (6 steps) on 16 vCPUs (AMD EPYC), summing to 6.9 min."]}}